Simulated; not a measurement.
{"film": "amorphous In–Ga–Zn oxide (In:Ga:Zn = 3:1:1)", "defect": "one H in an oxygen vacancy", "method": "Plane-wave PAW DFT in VASP 6.6.1, with the potentials In_d, Ga_d_GW, Zn, O and H, at 450 eV, in a periodic amorphous cell of about 72 metal atoms, made self-consistent at the one k-point (¼, ¼, ¼). Each run begins with a rough one in PBEsol, which in a charged cell gives a BRMIX warning, as it starts from neutral atoms. Every run is a single point at a structure that r²SCAN relaxed in our DFT code, in a cell that a learned potential had quenched. A defect's structure is a minimum from a search about one site. It needn't be the lowest there, nor its charge the stable one. The cell has one defect for about 100 O, and a uniform background cancels any charge. Its O are matched to the perfect film's by the least movement, which also names any vacant site, and a distance from the defect is from the nearest of that site and its H. r²SCAN and LAK are meta-GGAs, and HSE06 is a screened hybrid. A shift is a core electron's binding energy, as XPS sees it, less its element's mean in the perfect cell. An initial-state shift has no hole, and is that of the depth of r²SCAN's 1s level, for the metals too. A shift with the hole comes from the cost in total energy of taking an electron from one atom's O 1s, In 3d, Ga 2p or Zn 2p shell and out of the cell, while the valence electrons relax, without spin, and the atoms and the other core electrons are held. That cost less the 1s level's depth is set against its mean over eight O, or two atoms of that metal, drawn at random from the perfect cell, and the difference is added to the initial-state shift. A defect's cell is aligned with the perfect one on the levels of the half of the atoms that lie furthest from the defect. The atoms described are any hydroxyl's O, the nearest metal to any H on metal and, where electrons are trapped, the nearby metal or pair of metals whose spheres gain most s electrons in r²SCAN. Beside an H, those must also match the metals that hold the electrons in our DFT code. If that leaves no O or no metal, the most changed one is added, which is that within 4 Å whose 1s level the defect moves most, up or down. In, Ga and Zn count as bonded to O within 2.65, 2.35 and 2.5 Å, and to H within 2.45, 2.2 and 2.25, and H to O within 1.3.", "film's_making": "The film is modelled by 8 cubic, periodic and stoichiometric cells of 168 atoms, with no surface and no hydrogen of their own. A learned potential cooled each from a melt, at 10 K/ps from 1,900 to 700 K, at no pressure. r²SCAN relaxed the cells to zero pressure, though a cube keeps a shear stress of about 1 GPa, and aged them: it put a vacancy (neutral, and +2) or a proton at each O, or a hydride beside each metal atom, relaxed, undid that and relaxed again, and kept any form that was over 0.04 eV lower with no O–O or metal–metal bond. A wider search can still find lower ones. A sputtered or ALD film isn't made so, and its structure may differ.", "known_errors": "An initial-state shift can have the wrong sign beside a defect: in our first 450 or so defects, r²SCAN's hole added 0.4 to 1.0 eV at a hydroxyl, and took 0.3 to 1.0 eV from a metal with trapped electrons, 0.2 ± 0.1 from a hydride's metal and 0.1 ± 0.2 from an O beside a vacancy. Beside a charged defect that was alone, with no free carriers, the shifts would be roughly 0.2 eV higher for each positive charge and lower for each negative one, which can be 100% of them, and that isn't added. The few drawn atoms leave the zero of the shifts with a hole unsure by about 0.04 eV, or 8% of a shift of 0.5 eV. In five defects' cells, a cutoff of 600 eV or four k-points moved r²SCAN's shifts by at most 0.01 eV, or 2% of their mean size. Between gases, such shifts were within about 5% of those of PySCF with all electrons, though each metal had only two or three gases. No larger cell was tried, and no second code has repeated a film.", "lab_check": "Against hydroxyls' measured O 1s shifts in eight crystalline hydroxides and oxyhydroxides, r²SCAN's were 14% (0.16 eV) off on average, mostly too small, which passes our bar of 25%. LAK's and HSE06's were 12% off. In amorphous InGaZnO₄, ZnGa₂O₄ and ZnAl₂O₄, seven separations of O 1s from a metal's line, less the same in that metal's own oxide, were 92% (0.23 eV) off in r²SCAN, which misses that bar, though the sources themselves scatter by 0.1 to 0.3 eV. The shifts of metal–metal bonds in GaSe and InSe had the right sign and were 33% too small, but are too few for a test. No shift at a vacancy or a hydride was checked.", "series": "XPS shifts: single H atoms in oxygen vacancies in amorphous In–Ga–Zn oxide (In:Ga:Zn = 3:1:1)", "cell": {"name": "cell 5, site 107", "atoms_with_no_defect": "In42 Ga14 Zn14 O98", "side_Å": 13.07, "film's_density_g/cm³": 6.27}, "charge": "+1", "hydrogen_is": "H on metal", "metals_about_the_vacant_site_in_the_perfect_film": "In3Zn", "atoms_within_4_Å_of_the_defect_or_described_below,_by_their_numbers_in_this_cell,_xyz_in_Å": "the vacant site: 0.16 0.25 -0.13; H 167: 0.00 0.00 0.00; In 31: -0.82 0.27 1.72; In 24: -1.35 -0.96 -1.14; Zn 59: 0.30 2.68 -0.97; O 77: 0.70 -1.41 -2.13; O 95: -2.58 -0.37 0.55; In 5: 2.21 -1.41 -0.69; Zn 68: 2.40 1.37 1.31; O 93: -1.28 2.31 1.40; O 104: 1.09 0.74 2.65; O 127: 1.49 1.85 -2.24; O 88: 3.15 0.53 -0.27; O 74: -1.29 0.52 -2.77; O 137: -0.83 -2.93 -0.49; O 126: 1.34 3.05 0.63; O 96: 2.19 -1.85 1.41; O 92: -0.44 -1.90 2.57; In 19: 0.71 0.20 -3.59; Zn 57: -0.16 -3.38 1.30; O 110: -1.30 3.41 -1.74", "atoms": [{"line": "O 1s of atom 126", "is": "the most changed O within 4 Å", "neighbours_(and_how_many_O_each_metal_has)": "Zn at 1.94 Å (3 O), Zn at 2.10 Å (4 O), In at 2.11 Å (5 O), In at 2.12 Å (5 O)", "from_the_defect_Å": 3.13, "in_the_perfect_film": "Zn at 2.02 Å (4 O), Zn at 2.07 Å (4 O), In at 2.10 Å (5 O), In at 2.10 Å (5 O)", "moved_from_there_Å": 0.06, "initial-state_shift_in_r²SCAN_eV": 0.58, "of_which_the_change_from_the_perfect_film_eV": 0.23, "shift_with_the_hole_eV": {"r²SCAN": 0.49, "LAK": 0.48, "HSE06": 0.51}}, {"line": "In 3d of atom 31", "is": "the nearest metal to an H on metal", "neighbours": "O at 2.12, 2.17, 2.17, 2.21 and 2.36 Å; H at 1.92 Å; nearest metal In at 3.14 Å", "from_the_defect_Å": 1.92, "in_the_perfect_film": "O at 2.12, 2.12, 2.18, 2.20, 2.23 and 2.34 Å; nearest metal In at 3.14 Å", "moved_from_there_Å": 0.04, "initial-state_shift_in_r²SCAN_eV": 0.2, "of_which_the_change_from_the_perfect_film_eV": 0.3, "shift_with_the_hole_eV": {"r²SCAN": 0.08, "LAK": 0.09, "HSE06": 0.08}}], "other_atoms_within_4_Å": {"columns": "the atom (and its neighbours), its distance from the defect in Å, its initial-state shift in r²SCAN, and the change in that from the perfect film, in eV", "rows": ["In 24 (5 O and 1 H, was 6 O) 2.01 0.29 0.25", "Zn 59 (3 O, was 4 O) 2.57 0.73 0.74", "O 77 (In4) 2.64 0.52 0.23", "O 95 (In3Zn) 2.66 0.46 -0.07", "In 5 (5 O) 2.70 0.41 0.09", "Zn 68 (4 O) 2.89 0.15 0.01", "O 93 (In2Ga) 2.94 -0.30 0.05", "O 104 (In2Zn) 2.96 0.07 0.01", "O 127 (In2Zn2) 2.97 0.05 0.14", "O 88 (In3Zn) 3.01 -0.07 0.07", "O 74 (In3Ga) 3.02 0.39 0.07", "O 137 (In3Zn) 3.09 0.11 -0.05", "O 96 (In2Ga) 3.19 -0.07 -0.04", "O 92 (In2GaZn) 3.22 0.23 0.02", "In 19 (6 O) 3.50 -0.16 0.06", "Zn 57 (4 O) 3.62 -0.05 -0.06", "O 110 (In2Zn) 3.83 0.52 0.20"]}, "initial-state_shifts_in_r²SCAN_of_the_cell's_97_O": {"mean_change_from_the_perfect_film_of_the_12_within_4_Å_eV": 0.07, "greatest_eV": {"here": 0.75, "at_the_same_sites_in_the_perfect_film": 0.72}, "number_over_+0.8_eV": {"here": 0, "at_the_same_sites_in_the_perfect_film": 0}}, "rough_addition_to_the_shifts_beside_the_defect_if_it_were_alone,_with_no_background_or_free_carriers,_as_a_point_charge_in_the_film's_calculated_static_permittivity_eV": 0.18, "mean_seconds_for_one_hole_on_16_vCPUs,_with_the_last_two_starting_from_r²SCAN's_orbitals": {"the start in PBEsol": 168, "r²SCAN": 272, "LAK": 363, "HSE06": 1924}, "run_times": ["r²SCAN ground state, with core levels and field gradients, in VASP, 2 runs (168 atoms): 547 to 1,169 s each on 16 vCPUs (AMD EPYC, Intel Xeon).", "single points with a core hole in r²SCAN, then LAK, then HSE06, in VASP, 2 runs (168 atoms): 2,663 to 2,793 s each on 16 vCPUs (AMD EPYC, Intel Xeon).", "LAK ground state, with core levels and field gradients, in VASP (168 atoms): 1,253 s on 16 vCPUs (AMD EPYC).", "HSE06 ground state, with core levels and field gradients, in VASP (168 atoms): 1,804 s on 16 vCPUs (Intel Xeon)."]}